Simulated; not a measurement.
{"formula": "BaSrFeO4", "space_group": "Cmcm", "property": "relaxed structure and formation energy", "method": {"name": "r²SCAN+U (U = 2.5 eV on Fe)", "program": "dft", "known_error": "On oxides and halides with a U in our tests, it missed measured formation enthalpies by 0.03 eV per atom and volumes by 1% on average. Its competing phases and elements may have used one too. Put on one zero, their energies agreed within 0.13 meV per atom in nine of ten, but about one magnetic run in fifty ended in another state."}, "notes": ["A learned potential took the relaxation's first steps, and DFT finished it. No distortion of lower symmetry was looked for, except any that an order of spins or orbitals brings, so the crystal may be unstable against one.", "The hull is built from a list of measured and predicted phases of these elements, in the same method. Most of those were relaxed by a learned potential and then loosely by DFT, which in a few left the potential's cell as it was.", "The energies of the metals with a U, and of O₂, F₂ and Cl₂, each have a shift that is fitted to measured formation enthalpies.", "A label such as O1 counts that element's sites, in the structure's order.", "The formation energy is relative to bcc Ba, fcc Sr (ferromagnetic in r²SCAN, unlike the real metal; the moments lower that metal by about 8 meV per Sr atom), Fe's fitted energy and O₂'s fitted energy.", "Our list of phases has no other structure of this formula, so none was compared.", "r²SCAN+U can choose the wrong magnetic order, or give one to a crystal that really has none."], "caution": "Some of these results are doubtful; see the notes after them.", "structure": {"cell": {"a": 5.57, "b": 12.766, "c": 5.572}, "sites": [["Ba", "4c", 0, 0.1026, 0.25], ["Sr", "4c", 0, 0.3871, 0.25], ["Fe", "4c", 0, 0.7479, 0.25], ["O", "4c", 0, 0.5943, 0.25], ["O", "4c", 0, 0.8973, 0.25], ["O", "8d", 0.25, 0.25, 0]], "relaxed_in": "r²SCAN+U (U = 2.5 eV on Fe)", "before_relaxation": {"source": "a calculated one from the Alexandria database", "space_group": "Cmcm", "cell": {"a": 5.646, "b": 12.917, "c": 5.647}, "sites": [["Ba", "4c", 0, 0.1029, 0.25], ["Sr", "4c", 0, 0.3872, 0.25], ["Fe", "4c", 0, 0.7477, 0.25], ["O", "4c", 0, 0.5929, 0.25], ["O", "4c", 0, 0.8986, 0.25], ["O", "8d", 0.25, 0.25, 0]]}}, "values": {"formation_energy_eV_per_atom": -2.457, "energy_above_hull_meV_per_atom": 18, "band_gap_eV": 0.0, "states_at_fermi_level_per_eV_per_atom": 0.08, "unenhanced_sommerfeld_coefficient_mJ_per_K2_per_mol_of_atoms": 0.19, "density_g_per_cm3": 5.78, "volume_Å3_per_atom": 14.15, "magnetic_order": "ferromagnetic", "kind_of_order_is_decided_in_this_method": false, "net_moment_μB_per_formula_unit": 4.0, "dimensions_of_bonding": 3, "is_polar": false, "nearest_neighbours_Å": {"Fe–O": 1.91, "Ba–O": 2.62, "Sr–O": 2.64}, "neighbours": {"Ba": "9 O (1 at 2.62, 4 at 2.72 and 4 at 2.79 Å)", "Sr": "9 O (5 at 2.64, 2 at 2.79 and 2 at 2.80 Å)", "Fe": "6 O (1 at 1.91, 1 at 1.96 and 4 at 1.97 Å) [FeO₆ octahedron]", "O1": "1 Fe at 1.96 Å, 3 Sr (1 at 2.64 and 2 at 2.80 Å) and 2 Ba at 2.79 Å", "O2": "1 Fe at 1.91 Å, 3 Ba (1 at 2.62 and 2 at 2.79 Å) and 2 Sr at 2.79 Å", "O3": "2 Fe at 1.97 Å (180° apart), 2 Sr at 2.64 Å and 2 Ba at 2.72 Å"}, "shortest_distances_of_other_pairs_Å": {"Sr–Fe": 3.28, "Ba–Fe": 3.35, "Ba–Sr": 3.63, "Ba–Ba": 3.82, "Fe–Fe": 3.94}, "lowest_mixture_of_other_formulas": [{"formula": "Sr2FeO4", "space_group": "I4/mmm", "share_of_atoms": 0.5, "formation_energy_eV_per_atom": -2.517, "structure_is_from": "the Materials Project"}, {"formula": "Ba2FeO4", "space_group": "I4/mmm", "share_of_atoms": 0.5, "formation_energy_eV_per_atom": -2.434, "structure_is_by_analogy": true}], "energy_above_that_mixture_meV_per_atom": 18}, "notes_on_the_results": {"notes": ["The states at the Fermi level are averaged over about 0.1 eV. Its bands overlap so little that this average may be what gives it most of them, so they and the Sommerfeld coefficient are only rough.", "Through its 9 O, Ba shares faces with 5 Sr and 4 Fe, edges with 2 Ba and 2 Sr, and corners with 8 Ba and 1 Fe. Through its 9 O, Sr shares faces with 5 Ba and 4 Fe, edges with 2 Ba and 2 Sr, and corners with 8 Sr and 1 Fe. Through its 6 O, Fe shares faces with 4 Ba and 4 Sr, and corners with 1 Ba, 1 Sr and 4 Fe (Fe–O–Fe 180°).", "The Ba₂FeO₄ in the mixture lies 25 meV per atom below a measured form, which is in space group P2_1/c (COD 4318033).", "The magnetic order is undecided, since the lowest states are too close to rank with confidence.", "Occupations of the d shells' natural orbitals, out of 1 for each spin, with U = 2.5 eV on Fe: Fe, majority 1.00 × 3, 0.91, 0.84 and minority 0.34, 0.26, 0.16 × 2, 0.14.", "The electrons with a U may settle in several states, and this is the lowest that a search found in this cell.", "It has no gap, as the valence and conduction bands overlap, by at least 0.18 eV.", "The crystal comes out as a metal with its U, which suits insulators: a U favours moments, and an order of charges or orbitals that would open a gap can be missed."]}, "run_times": {"relaxation_and_ground_state": ["The learned potential PET-OMat, first guess at the structure, which DFT may not use (14 atoms): 7 s on 4 vCPUs (AMD EPYC).", "r²SCAN+U single point, 9 runs (14 atoms): from 12 s (36 k-points, spin-polarised, light settings) to 31 s (144 k-points, spin-polarised, light settings) on 4 vCPUs (AMD EPYC), summing to 3.0 min.", "r²SCAN+U single point, 15 runs (spin-polarised): from 14 s (14 atoms, 192 k-points, light settings) to 3.5 min (56 atoms, 192 k-points) on 16 vCPUs (AMD EPYC), summing to 11 min.", "r²SCAN+U search for the lowest filling of the orbitals, 2 runs (14 atoms, 3×3×3 k-mesh, spin-polarised, light settings): 10 to 11 s each on 4 vCPUs (AMD EPYC).", "r²SCAN+U relaxation, 7 runs (spin-polarised): from 27 s (14 atoms, 200 k-points, 5 steps) to 13 min (56 atoms, 192 k-points, 11 steps) on 16 vCPUs (AMD EPYC), summing to 20 min.", "r²SCAN+U single point with band energies, 5 runs (14 atoms, 768 k-points, spin-polarised): from 31 s (bands at 18 k-points) to 88 s (bands at 639 k-points) on 16 vCPUs (AMD EPYC), summing to 4.4 min.", "Together these used 9.5 vCPU-hours."]}}